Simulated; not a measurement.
{"formula": "SrMn4P2", "space_group": "Cmmm", "property": "relaxed structure and formation energy", "method": {"name": "r²SCAN", "program": "dft", "known_error": "On magnetic metals in our tests, it missed measured formation enthalpies by 0.08 eV per atom and volumes by 2% on average. Its competing phases and elements may have used any of our builds. Put on one zero, their energies agreed within 0.13 meV per atom in nine of ten, but about one magnetic run in fifty ended in another state."}, "notes": ["A learned potential took the relaxation's first steps, and DFT finished it. No distortion of lower symmetry was looked for, except any that an order of spins or orbitals brings, so the crystal may be unstable against one.", "The hull is built from a list of measured and predicted phases of these elements, in the same method. Most of those were relaxed by a learned potential and then loosely by DFT, which in a few left the potential's cell as it was.", "In our tests the cohesive energies of 22 transition metals missed by 0.4 eV per atom on average, and a compound carries its elements' errors in proportion.", "The states at the Fermi level are averaged over about 0.1 eV.", "A label such as Mn1 counts that element's sites, in the structure's order.", "Our list of phases has no other structure of this formula, so none was compared.", "r²SCAN can give a metal moments that are too large, or that the real one lacks, and can choose the wrong order.", "r²SCAN's large moments on Mn made several metals' volumes over 5% too large in our tests."], "values": {"formation_energy_eV_per_atom": -0.617, "energy_above_hull_meV_per_atom": 95, "cohesive_energy_eV_per_atom": 3.69, "band_gap_eV": 0.0, "states_at_fermi_level_per_eV_per_atom": 0.38, "unenhanced_sommerfeld_coefficient_mJ_per_K2_per_mol_of_atoms": 0.91, "density_g_per_cm3": 5.07, "volume_Å3_per_atom": 17.29, "magnetic_order": "antiferromagnetic", "kind_of_order_is_decided_in_this_method": true, "net_moment_μB_per_formula_unit": 0.0, "dimensions_of_bonding": 3, "is_polar": false, "nearest_neighbours_Å": {"Mn–P": 2.38, "Sr–P": 3.23}, "neighbours": {"Sr": "8 P at 3.23 Å [SrP₈ cube]", "Mn1": "2 P at 2.40 Å (109° apart) and 8 Mn (2 at 2.68, 2 at 2.69 and 4 at 2.72 Å)", "Mn2": "2 P at 2.38 Å and 8 Mn (2 at 2.60, 2 at 2.69 and 4 at 2.72 Å)", "P": "4 Mn (2 at 2.38 and 2 at 2.40 Å) and 4 Sr at 3.23 Å [PMn₄Sr₄ square antiprism]"}, "shortest_distances_of_other_pairs_Å": {"Sr–Mn": 3.67, "Sr–Sr": 3.77}, "lowest_mixture_of_other_formulas": [{"formula": "SrMn2P2", "space_group": "I4/mmm", "share_of_atoms": 0.714, "formation_energy_eV_per_atom": -0.997, "structure_is_by_analogy": true}, {"formula": "Mn", "share_of_atoms": 0.286}], "energy_above_that_mixture_meV_per_atom": 95}, "structure": {"cell": {"a": 3.774, "b": 16.41, "c": 3.907}, "sites": [["Sr", "2a", 0, 0, 0], ["Mn", "4i", 0, 0.308, 0], ["Mn", "4j", 0, 0.1954, 0.5], ["P", "4j", 0, 0.3933, 0.5]], "relaxed_in": "r²SCAN", "before_relaxation": {"source": "a calculated one from the Alexandria database", "space_group": "Cmmm", "cell": {"a": 3.834, "b": 14.362, "c": 3.798}, "sites": [["Sr", "2a", 0, 0, 0], ["Mn", "4i", 0, 0.2962, 0], ["Mn", "4j", 0, 0.1991, 0.5], ["P", "4j", 0, 0.3872, 0.5]]}}, "notes_on_the_results": {"notes": ["Through its 8 P, Sr shares faces with 4 Sr, and edges with 4 Sr. That count leaves out Mn.", "The formation energy is relative to fcc Sr (ferromagnetic in r²SCAN, unlike the real metal; the moments lower that metal by about 8 meV per Sr atom), antiferromagnetic δ-Mn (lower in r²SCAN than its usual form) and black P (measured enthalpies usually start from red P or else from white P, which lies higher)."]}, "run_times": {"relaxation_and_ground_state": ["The learned potential PET-OMat, first guess at the structure, which DFT may not use (7 atoms): 9 s on 4 vCPUs (AMD EPYC).", "r²SCAN single point (7 atoms, 100 k-points, spin-polarised): 2.4 min on 4 vCPUs (AMD EPYC).", "r²SCAN relaxation, 7 runs (spin-polarised): from 9 s (7 atoms, 320 k-points, 3 steps) to 24 s (14 atoms, 400 k-points, 5 steps) on 16 vCPUs (AMD EPYC), summing to 2.0 min.", "r²SCAN single point, 10 runs (7 atoms, spin-polarised, light settings): from 14 s (384 k-points) to 29 s (448 k-points) on 4 vCPUs (AMD EPYC), summing to 3.3 min.", "r²SCAN single point, 25 runs (spin-polarised): from 5 s (14 atoms, 192 k-points, light settings) to 35 s (14 atoms, 400 k-points) on 16 vCPUs, summing to 4.5 min.", "r²SCAN single point with band energies (14 atoms, 400 k-points, bands at 198 k-points, spin-polarised): 43 s on 16 vCPUs (AMD EPYC).", "Together these used 2.3 vCPU-hours."]}}